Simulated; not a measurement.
{"material": "amorphous Si₀.₈La₀.₂O₁.₉ on Ge", "family": "amorphous insulators on silicon, germanium and other cubic channels", "design": {"channel": "Ge", "host": "Si", "guest": "La", "share": 0.2, "nitrogen": 0}, "what": "one periodic stack of amorphous Si₀.₈La₀.₂O₁.₉ and Ge(001), with two interfaces", "formula": "La10Ge88O111Si40", "method": "A stack is periodic, with two abrupt interfaces on Ge(001), and has no native oxide, interlayer, hydrogen or fixed charge. The insulator has just enough extra anions to take the electrons of the faces' cut bonds. The insulator was melted and quenched between the faces by the learned potential PET-MAD, with every mass set to 25 u, under restraints that keep the channel whole, its back bonds free of anions, the anions apart and the film unpolarised. Then r²SCAN relaxed it for up to about eight steps at one k-point, with the channel's inner planes held, and lined up the two sides by the potentials at their atoms. The insulator's edges are medians over 6 cells of the glass alone, which PET-MAD quenched and r²SCAN relaxed. They are from PBE0 with 1/ε∞ of exact exchange, in one snapshot of PET-MAD's zero-point and 300 K vibrations. The channel's edges are HSE06's at r²SCAN's lattice, with the valence edge raised as spin–orbit coupling raises r²SCAN's. The code is our DFT code, but for the channel's lattice and spin–orbit shift and the glass's ε∞, which are VASP's.", "check_against_measurements": {"summary": "This method failed its check, against internal photoemission from one group on 12 channels and photoemission from seven groups on silicon. Between channels, a change in the insulator's conduction edge over the channel's valence edge was 0.68 eV off (root mean square), where 0.5 was allowed and predicting no change gives 0.70. A change of insulator was 0.69 eV off for electrons, against 0.64, and 0.87 for holes, against 0.92. Without silica, both were about twice as far off as predicting no change. Against internal photoemission, the conduction edges of insulators other than silica lay 0.5 eV too low on silicon, on average, and 0.5 eV too high on germanium. Barriers for holes were 0.7 eV too high on average, and Al₂O₃'s and HfO₂'s on silicon 0.9 to 2.3 eV too high. Nine of the alloy channels weren't compared, SiGe among them. The channel's gap, which the barrier for electrons subtracts, is unchecked, as are the density, the permittivity and the bonds.", "properties": {}}, "caveats": ["The potential feels no long-range field, and it sets where the ions near the interface end up, and so the interface's dipole. Melting eight pairs again in r²SCAN moved their mean barriers by up to 0.7 eV, and the standard errors leave that out.", "A stack has a gap if r²SCAN gives it over 0.3 eV at its one k-point. The others are averaged in, and the mean is unsound if they are the majority.", "By our own rule, a cell is partly crystallised if its cations' strongest Bragg peak is over half a perfect crystal's. Glassy ones have 0.15 to 0.4 of it, and some lie between.", "The hybrid's gaps of these glasses can miss those of real films by about 2 eV either way. Silica's is 9.9 eV against a measured 8.9 (Afanas'ev and Stesmans, 2000)."], "this_stack": {"electron_barrier_ev": 3.896, "hole_barrier_ev": 3.652, "r2scan_gap_at_one_k_point_ev": 0.502}, "mean_of_all_stacks": {"electron_barrier_ev": 4.146, "hole_barrier_ev": 3.404, "percent_with_a_gap": 70.0}, "partly_crystallised": false, "strongest_bragg_peak_of_the_cations": 0.18, "mean_atom_of_the_channel_faces": {"bonds_to_insulator_anions": 2.0, "bonds_to_insulator_cations": 0.0, "bonds_along_the_face": 0.125, "share_with_under_four_bonds": 0.0}, "largest_force_left_ev_angstrom": 0.149, "quench_ps": 13.8, "structure_from_learned_potential": {"lattice_angstrom": [[11.361, 0.0, 0.0], [0.0, 11.361, 0.0], [0.0, 0.0, 34.944]], "sites_fractional": [["Ge", 0.9867, 0.9881, 0.4007], ["Ge", 0.2958, 0.2729, 0.4063], ["Ge", 0.9451, 0.4412, 0.4054], ["Ge", 0.2912, 0.8057, 0.4086], ["Ge", 0.4978, 0.0128, 0.3878], ["Ge", 0.7872, 0.2821, 0.3953], ["Ge", 0.4328, 0.5161, 0.4329], ["Ge", 0.7855, 0.7722, 0.4053], ["Ge", 0.1303, 0.3783, 0.3717], ["Ge", 0.3707, 0.1432, 0.3554], ["Ge", 0.1313, 0.8755, 0.3653], ["Ge", 0.381, 0.6333, 0.3738], ["Ge", 0.6143, 0.3964, 0.3712], ["Ge", 0.8844, 0.1293, 0.3593], ["Ge", 0.6411, 0.8753, 0.3635], ["Ge", 0.8815, 0.6173, 0.3665], ["Ge", 0.0154, 0.2575, 0.3244], ["Ge", 0.2469, 0.0022, 0.3233], ["Ge", 0.0047, 0.7469, 0.3263], ["Ge", 0.2524, 0.5069, 0.3296], ["Ge", 0.5133, 0.2644, 0.3238], ["Ge", 0.7548, 0.0036, 0.3227], ["Ge", 0.506, 0.7481, 0.3274], ["Ge", 0.7481, 0.5016, 0.3255], ["Ge", 0.125, 0.125, 0.2845], ["Ge", 0.375, 0.375, 0.2845], ["Ge", 0.125, 0.625, 0.2845], ["Ge", 0.375, 0.875, 0.2845], ["Ge", 0.625, 0.125, 0.2845], ["Ge", 0.875, 0.375, 0.2845], ["Ge", 0.625, 0.625, 0.2845], ["Ge", 0.875, 0.875, 0.2845], ["Ge", 0.0, 0.0, 0.2438], ["Ge", 0.25, 0.25, 0.2438], ["Ge", 0.0, 0.5, 0.2438], ["Ge", 0.25, 0.75, 0.2438], ["Ge", 0.5, 0.0, 0.2438], ["Ge", 0.75, 0.25, 0.2438], ["Ge", 0.5, 0.5, 0.2438], ["Ge", 0.75, 0.75, 0.2438], ["Ge", 0.125, 0.375, 0.2032], ["Ge", 0.375, 0.125, 0.2032], ["Ge", 0.125, 0.875, 0.2032], ["Ge", 0.375, 0.625, 0.2032], ["Ge", 0.625, 0.375, 0.2032], ["Ge", 0.875, 0.125, 0.2032], ["Ge", 0.625, 0.875, 0.2032], ["Ge", 0.875, 0.625, 0.2032], ["Ge", 0.0, 0.25, 0.1626], ["Ge", 0.25, 0.0, 0.1626], ["Ge", 0.0, 0.75, 0.1626], ["Ge", 0.25, 0.5, 0.1626], ["Ge", 0.5, 0.25, 0.1626], ["Ge", 0.75, 0.0, 0.1626], ["Ge", 0.5, 0.75, 0.1626], ["Ge", 0.75, 0.5, 0.1626], ["Ge", 0.125, 0.125, 0.1219], ["Ge", 0.375, 0.375, 0.1219], ["Ge", 0.125, 0.625, 0.1219], ["Ge", 0.375, 0.875, 0.1219], ["Ge", 0.625, 0.125, 0.1219], ["Ge", 0.875, 0.375, 0.1219], ["Ge", 0.625, 0.625, 0.1219], ["Ge", 0.875, 0.875, 0.1219], ["Ge", 0.0062, 0.9968, 0.0788], ["Ge", 0.2507, 0.2466, 0.0793], ["Ge", 0.0009, 0.4985, 0.08], ["Ge", 0.2422, 0.7569, 0.0812], ["Ge", 0.5036, 0.9948, 0.0798], ["Ge", 0.7552, 0.2482, 0.0814], ["Ge", 0.5008, 0.4969, 0.0818], ["Ge", 0.7491, 0.7526, 0.0811], ["Ge", 0.1201, 0.3668, 0.0377], ["Ge", 0.3786, 0.1182, 0.0394], ["Ge", 0.1316, 0.8776, 0.0336], ["Ge", 0.358, 0.6161, 0.0462], ["Ge", 0.6361, 0.3784, 0.0427], ["Ge", 0.8786, 0.1236, 0.0399], ["Ge", 0.6186, 0.8596, 0.037], ["Ge", 0.8844, 0.6397, 0.0425], ["Ge", 0.0173, 0.2252, 0.9946], ["Ge", 0.3011, 0.9644, 0.9942], ["Ge", 0.9982, 0.7515, 0.9936], ["Ge", 0.2158, 0.5231, 0.0012], ["Ge", 0.4985, 0.2618, 0.0051], ["Ge", 0.7614, 0.9851, 0.0019], ["Ge", 0.472, 0.7265, 0.0007], ["Ge", 0.7607, 0.5144, 0.0054], ["Si", 0.9596, 0.8565, 0.6461], ["O", 0.4698, 0.5432, 0.8613], ["O", 0.1751, 0.67, 0.5737], ["Si", 0.5982, 0.4544, 0.5981], ["Si", 0.0429, 0.6616, 0.5908], ["Si", 0.8589, 0.2692, 0.7619], ["O", 0.9501, 0.6751, 0.7528], ["Si", 0.8565, 0.3488, 0.947], ["O", 0.774, 0.1893, 0.4378], ["O", 0.0219, 0.5231, 0.6037], ["O", 0.5143, 0.2, 0.5539], ["Si", 0.687, 0.4333, 0.8093], ["O", 0.5774, 0.7703, 0.8458], ["La", 0.7517, 0.7471, 0.5711], ["O", 0.2194, 0.0084, 0.4911], ["O", 0.9294, 0.7911, 0.6876], ["O", 0.7518, 0.9346, 0.8548], ["O", 0.7592, 0.1798, 0.6192], ["Si", 0.0057, 0.2478, 0.829], ["O", 0.5932, 0.8129, 0.6195], ["O", 0.6102, 0.5981, 0.6003], ["O", 0.2916, 0.8206, 0.5316], ["O", 0.1509, 0.2433, 0.8325], ["La", 0.6786, 0.0348, 0.6536], ["Si", 0.2412, 0.6822, 0.7333], ["O", 0.3322, 0.1145, 0.8422], ["O", 0.9627, 0.5918, 0.865], ["La", 0.0057, 0.7213, 0.814], ["O", 0.9923, 0.7576, 0.943], ["O", 0.0684, 0.0579, 0.4361], ["O", 0.9264, 0.5615, 0.6908], ["Si", 0.259, 0.2561, 0.6277], ["O", 0.8119, 0.1368, 0.7566], ["Si", 0.2879, 0.5973, 0.81], ["O", 0.2678, 0.818, 0.7455], ["O", 0.5705, 0.0663, 0.7891], ["O", 0.2396, 0.9849, 0.6957], ["O", 0.4805, 0.4345, 0.7012], ["Si", 0.6296, 0.1544, 0.5323], ["O", 0.3966, 0.6882, 0.8032], ["O", 0.2624, 0.0337, 0.7729], ["O", 0.1995, 0.6205, 0.8445], ["Si", 0.305, 0.8948, 0.4928], ["Si", 0.1436, 0.0589, 0.6704], ["O", 0.0405, 0.753, 0.6262], ["O", 0.5617, 0.3693, 0.8216], ["O", 0.1121, 0.6258, 0.9837], ["O", 0.7291, 0.7051, 0.446], ["O", 0.5602, 0.1301, 0.4153], ["Si", 0.5797, 0.9287, 0.4972], ["Si", 0.2852, 0.4764, 0.5072], ["O", 0.2587, 0.1904, 0.4467], ["O", 0.9359, 0.6904, 0.5623], ["O", 0.9647, 0.2558, 0.9471], ["Si", 0.6532, 0.1648, 0.9375], ["Si", 0.4379, 0.4276, 0.8387], ["O", 0.8679, 0.4409, 0.912], ["O", 0.7955, 0.7328, 0.818], ["Si", 0.1823, 0.0965, 0.9336], ["O", 0.1742, 0.947, 0.8367], ["O", 0.5095, 0.4263, 0.5634], ["O", 0.8406, 0.032, 0.6901], ["O", 0.9334, 0.314, 0.5835], ["O", 0.1321, 0.6796, 0.7038], ["O", 0.7485, 0.7453, 0.8937], ["Si", 0.5561, 0.9714, 0.7568], ["Si", 0.9896, 0.679, 0.7086], ["O", 0.6356, 0.1464, 0.8931], ["Si", 0.6505, 0.6609, 0.4826], ["O", 0.3439, 0.4649, 0.8038], ["O", 0.2684, 0.8011, 0.4585], ["O", 0.8688, 0.886, 0.9847], ["O", 0.851, 0.9044, 0.7603], ["O", 0.3061, 0.5033, 0.4614], ["O", 0.6074, 0.7905, 0.5031], ["O", 0.1437, 0.3356, 0.6195], ["O", 0.1267, 0.1294, 0.9751], ["O", 0.3368, 0.3006, 0.6646], ["O", 0.0764, 0.2013, 0.4948], ["Si", 0.8911, 0.4721, 0.8673], ["La", 0.6225, 0.575, 0.9056], ["O", 0.7527, 0.2163, 0.5459], ["Si", 0.7208, 0.7967, 0.8512], ["O", 0.5441, 0.5795, 0.4629], ["Si", 0.6533, 0.1232, 0.4503], ["O", 0.9697, 0.3745, 0.8463], ["O", 0.5584, 0.8349, 0.7752], ["O", 0.4707, 0.6176, 0.9621], ["O", 0.4104, 0.3903, 0.9945], ["La", 0.8679, 0.9034, 0.9159], ["O", 0.5019, 0.4225, 0.926], ["O", 0.2956, 0.0214, 0.9466], ["O", 0.3979, 0.9077, 0.8216], ["O", 0.3583, 0.3299, 0.8611], ["O", 0.3407, 0.5898, 0.529], ["O", 0.2224, 0.8133, 0.8991], ["O", 0.9942, 0.2645, 0.7807], ["O", 0.3994, 0.9172, 0.4117], ["Si", 0.4807, 0.7959, 0.8131], ["Si", 0.7915, 0.2738, 0.5882], ["O", 0.549, 0.2013, 0.6773], ["O", 0.755, 0.4723, 0.85], ["O", 0.2195, 0.2028, 0.9048], ["O", 0.7289, 0.4033, 0.5902], ["O", 0.0944, 0.0124, 0.9079], ["O", 0.2754, 0.5024, 0.9518], ["O", 0.5362, 0.1802, 0.9636], ["O", 0.768, 0.3201, 0.7943], ["Si", 0.1536, 0.1167, 0.4689], ["O", 0.4238, 0.3653, 0.4148], ["Si", 0.3008, 0.9515, 0.7352], ["O", 0.9213, 0.1465, 0.8425], ["O", 0.6084, 0.1906, 0.488], ["O", 0.4404, 0.9451, 0.4906], ["Si", 0.8075, 0.0076, 0.7337], ["O", 0.3554, 0.3534, 0.5183], ["O", 0.6622, 0.9738, 0.7254], ["O", 0.5407, 0.39, 0.6338], ["O", 0.7272, 0.0476, 0.9545], ["O", 0.3904, 0.843, 0.9801], ["O", 0.682, 0.5356, 0.7798], ["O", 0.0094, 0.838, 0.8697], ["O", 0.889, 0.8811, 0.4207], ["O", 0.149, 0.4594, 0.516], ["O", 0.3379, 0.2727, 0.5898], ["O", 0.8726, 0.4131, 0.9879], ["La", 0.136, 0.6395, 0.9105], ["Si", 0.4194, 0.4778, 0.957], ["Si", 0.4844, 0.323, 0.6708], ["Si", 0.9565, 0.4234, 0.6975], ["O", 0.4062, 0.7165, 0.5868], ["Si", 0.2649, 0.2254, 0.8615], ["O", 0.7073, 0.5786, 0.9646], ["O", 0.8432, 0.8804, 0.6209], ["O", 0.8638, 0.3537, 0.7251], ["Si", 0.2931, 0.0005, 0.8183], ["La", 0.7343, 0.7123, 0.7511], ["O", 0.7213, 0.6068, 0.5171], ["O", 0.1043, 0.1622, 0.6998], ["Si", 0.0131, 0.3877, 0.6161], ["Si", 0.1333, 0.9017, 0.8795], ["O", 0.6301, 0.0079, 0.5337], ["O", 0.4391, 0.9748, 0.7301], ["Si", 0.4783, 0.5804, 0.6969], ["O", 0.9534, 0.4575, 0.454], ["O", 0.6568, 0.982, 0.4611], ["O", 0.087, 0.4125, 0.7153], ["Si", 0.302, 0.6988, 0.5561], ["O", 0.943, 0.3659, 0.6554], ["O", 0.0488, 0.969, 0.6526], ["O", 0.1981, 0.6194, 0.773], ["O", 0.2151, 0.1217, 0.6348], ["La", 0.9828, 0.3676, 0.5107], ["Si", 0.4261, 0.3131, 0.5563], ["O", 0.4528, 0.6278, 0.6531], ["La", 0.7085, 0.1212, 0.8334], ["O", 0.3555, 0.6167, 0.7184], ["Si", 0.5114, 0.6985, 0.6179], ["La", 0.1894, 0.2781, 0.7405], ["O", 0.7322, 0.2831, 0.9448], ["O", 0.5928, 0.6456, 0.7112]]}, "structure_after_r2scan": {"lattice_angstrom": [[11.361, 0.0, 0.0], [0.0, 11.361, 0.0], [0.0, 0.0, 34.944]], "sites_fractional": [["Ge", 0.9778, 0.9834, 0.4031], ["Ge", 0.2901, 0.2703, 0.4082], ["Ge", 0.9426, 0.4411, 0.4069], ["Ge", 0.2864, 0.8051, 0.41], ["Ge", 0.4919, 0.0076, 0.3888], ["Ge", 0.7913, 0.2761, 0.3986], ["Ge", 0.4187, 0.5149, 0.435], ["Ge", 0.7773, 0.7699, 0.408], ["Ge", 0.1263, 0.3758, 0.3729], ["Ge", 0.3634, 0.138, 0.3573], ["Ge", 0.1245, 0.8739, 0.3662], ["Ge", 0.3758, 0.6304, 0.3739], ["Ge", 0.6236, 0.3722, 0.3671], ["Ge", 0.88, 0.1236, 0.3596], ["Ge", 0.6366, 0.8725, 0.365], ["Ge", 0.8754, 0.6167, 0.3688], ["Ge", 0.0117, 0.2547, 0.3252], ["Ge", 0.2424, 0.9982, 0.3235], ["Ge", 0.0001, 0.7429, 0.3267], ["Ge", 0.2481, 0.5036, 0.3297], ["Ge", 0.5035, 0.2563, 0.3235], ["Ge", 0.7503, 0.9996, 0.3232], ["Ge", 0.5027, 0.7468, 0.3276], ["Ge", 0.745, 0.5017, 0.3262], ["Ge", 0.125, 0.125, 0.2845], ["Ge", 0.375, 0.375, 0.2845], ["Ge", 0.125, 0.625, 0.2845], ["Ge", 0.375, 0.875, 0.2845], ["Ge", 0.625, 0.125, 0.2845], ["Ge", 0.875, 0.375, 0.2845], ["Ge", 0.625, 0.625, 0.2845], ["Ge", 0.875, 0.875, 0.2845], ["Ge", 0.0, 0.0, 0.2438], ["Ge", 0.25, 0.25, 0.2438], ["Ge", 0.0, 0.5, 0.2438], ["Ge", 0.25, 0.75, 0.2438], ["Ge", 0.5, 0.0, 0.2438], ["Ge", 0.75, 0.25, 0.2438], ["Ge", 0.5, 0.5, 0.2438], ["Ge", 0.75, 0.75, 0.2438], ["Ge", 0.125, 0.375, 0.2032], ["Ge", 0.375, 0.125, 0.2032], ["Ge", 0.125, 0.875, 0.2032], ["Ge", 0.375, 0.625, 0.2032], ["Ge", 0.625, 0.375, 0.2032], ["Ge", 0.875, 0.125, 0.2032], ["Ge", 0.625, 0.875, 0.2032], ["Ge", 0.875, 0.625, 0.2032], ["Ge", 0.0, 0.25, 0.1626], ["Ge", 0.25, 0.0, 0.1626], ["Ge", 0.0, 0.75, 0.1626], ["Ge", 0.25, 0.5, 0.1626], ["Ge", 0.5, 0.25, 0.1626], ["Ge", 0.75, 0.0, 0.1626], ["Ge", 0.5, 0.75, 0.1626], ["Ge", 0.75, 0.5, 0.1626], ["Ge", 0.125, 0.125, 0.1219], ["Ge", 0.375, 0.375, 0.1219], ["Ge", 0.125, 0.625, 0.1219], ["Ge", 0.375, 0.875, 0.1219], ["Ge", 0.625, 0.125, 0.1219], ["Ge", 0.875, 0.375, 0.1219], ["Ge", 0.625, 0.625, 0.1219], ["Ge", 0.875, 0.875, 0.1219], ["Ge", 0.0033, 0.0003, 0.0794], ["Ge", 0.2481, 0.2484, 0.0802], ["Ge", 0.9987, 0.5003, 0.0809], ["Ge", 0.2401, 0.7588, 0.082], ["Ge", 0.501, 0.9967, 0.0806], ["Ge", 0.7518, 0.2526, 0.082], ["Ge", 0.4998, 0.497, 0.0826], ["Ge", 0.7463, 0.7555, 0.0821], ["Ge", 0.1173, 0.3694, 0.0387], ["Ge", 0.3757, 0.1207, 0.0408], ["Ge", 0.1265, 0.8791, 0.0347], ["Ge", 0.3556, 0.6155, 0.0481], ["Ge", 0.634, 0.3822, 0.0424], ["Ge", 0.8747, 0.129, 0.041], ["Ge", 0.6151, 0.862, 0.0378], ["Ge", 0.8805, 0.6413, 0.0443], ["Ge", 0.0128, 0.2296, 0.9966], ["Ge", 0.2946, 0.9675, 0.9972], ["Ge", 0.9926, 0.7533, 0.9964], ["Ge", 0.211, 0.5274, 0.0036], ["Ge", 0.4943, 0.2646, 0.0071], ["Ge", 0.7595, 0.9874, 0.005], ["Ge", 0.466, 0.728, 0.0033], ["Ge", 0.7566, 0.5212, 0.0062], ["Si", 0.9431, 0.8469, 0.6488], ["O", 0.4533, 0.5414, 0.8659], ["O", 0.1587, 0.6664, 0.5764], ["Si", 0.5794, 0.4461, 0.5988], ["Si", 0.0261, 0.6542, 0.5926], ["Si", 0.8435, 0.2659, 0.7638], ["O", 0.9305, 0.6648, 0.7546], ["Si", 0.8523, 0.3538, 0.9489], ["O", 0.7673, 0.1845, 0.4405], ["O", 0.0066, 0.5156, 0.6052], ["O", 0.4951, 0.1946, 0.5536], ["Si", 0.6715, 0.4324, 0.8106], ["O", 0.561, 0.7684, 0.8497], ["La", 0.7344, 0.7421, 0.5728], ["O", 0.2049, 0.0031, 0.4921], ["O", 0.9099, 0.7845, 0.6907], ["O", 0.7348, 0.9352, 0.8581], ["O", 0.7439, 0.1728, 0.6198], ["Si", 0.9911, 0.2487, 0.8306], ["O", 0.5768, 0.8036, 0.6213], ["O", 0.5903, 0.5892, 0.6023], ["O", 0.2736, 0.8165, 0.5332], ["O", 0.1348, 0.2413, 0.8361], ["La", 0.6703, 0.0298, 0.6567], ["Si", 0.2239, 0.6772, 0.734], ["O", 0.3193, 0.1154, 0.843], ["O", 0.9451, 0.5956, 0.8656], ["La", 0.9839, 0.7335, 0.8139], ["O", 0.9776, 0.7518, 0.9463], ["O", 0.0542, 0.06, 0.438], ["O", 0.9064, 0.5543, 0.692], ["Si", 0.2415, 0.2479, 0.6279], ["O", 0.7977, 0.1321, 0.7604], ["Si", 0.2694, 0.6004, 0.8118], ["O", 0.2552, 0.8137, 0.7439], ["O", 0.5558, 0.0638, 0.791], ["O", 0.2311, 0.9934, 0.6977], ["O", 0.4624, 0.427, 0.7017], ["Si", 0.6122, 0.1512, 0.5323], ["O", 0.382, 0.6869, 0.806], ["O", 0.2523, 0.0255, 0.7746], ["O", 0.1833, 0.6273, 0.8466], ["Si", 0.2908, 0.8903, 0.4942], ["Si", 0.1279, 0.0527, 0.6708], ["O", 0.0196, 0.7401, 0.6295], ["O", 0.5452, 0.3725, 0.8236], ["O", 0.108, 0.6304, 0.9871], ["O", 0.7187, 0.6983, 0.4478], ["O", 0.5542, 0.1284, 0.4153], ["Si", 0.565, 0.9263, 0.4977], ["Si", 0.2675, 0.474, 0.508], ["O", 0.2508, 0.186, 0.4483], ["O", 0.9193, 0.6858, 0.5646], ["O", 0.9644, 0.2655, 0.9491], ["Si", 0.6519, 0.1674, 0.9413], ["Si", 0.4215, 0.4297, 0.8412], ["O", 0.8524, 0.441, 0.9127], ["O", 0.7758, 0.736, 0.8193], ["Si", 0.1741, 0.0962, 0.9361], ["O", 0.1623, 0.9478, 0.8398], ["O", 0.492, 0.4197, 0.5638], ["O", 0.8311, 0.0293, 0.6939], ["O", 0.9162, 0.3074, 0.5845], ["O", 0.1127, 0.6728, 0.7055], ["O", 0.7358, 0.7448, 0.8957], ["Si", 0.5456, 0.9665, 0.7593], ["Si", 0.9706, 0.6699, 0.7103], ["O", 0.6387, 0.1553, 0.8968], ["Si", 0.6363, 0.6585, 0.4842], ["O", 0.3256, 0.4679, 0.8074], ["O", 0.259, 0.7961, 0.4596], ["O", 0.868, 0.8891, 0.9884], ["O", 0.8548, 0.9032, 0.7643], ["O", 0.2889, 0.5005, 0.4621], ["O", 0.5924, 0.7884, 0.5034], ["O", 0.1255, 0.3278, 0.6218], ["O", 0.1202, 0.131, 0.9779], ["O", 0.3192, 0.2892, 0.6655], ["O", 0.0686, 0.1987, 0.4971], ["Si", 0.8765, 0.4742, 0.8677], ["La", 0.611, 0.5747, 0.9071], ["O", 0.7345, 0.2128, 0.5467], ["Si", 0.7039, 0.7974, 0.8535], ["O", 0.5294, 0.5761, 0.4653], ["Si", 0.6434, 0.1201, 0.4509], ["O", 0.9575, 0.3763, 0.8481], ["O", 0.5451, 0.8318, 0.779], ["O", 0.4622, 0.6189, 0.965], ["O", 0.4024, 0.392, 0.9979], ["La", 0.8551, 0.8988, 0.9184], ["O", 0.4987, 0.4209, 0.931], ["O", 0.288, 0.0224, 0.9497], ["O", 0.3844, 0.9055, 0.8261], ["O", 0.3449, 0.3295, 0.8637], ["O", 0.3236, 0.586, 0.5303], ["O", 0.2099, 0.8136, 0.9032], ["O", 0.9782, 0.2639, 0.7827], ["O", 0.3963, 0.9141, 0.4151], ["Si", 0.4658, 0.7939, 0.8163], ["Si", 0.7743, 0.2678, 0.5889], ["O", 0.5328, 0.1949, 0.6801], ["O", 0.7399, 0.4716, 0.8513], ["O", 0.2121, 0.2008, 0.9072], ["O", 0.7111, 0.3962, 0.5922], ["O", 0.0844, 0.0112, 0.9116], ["O", 0.2683, 0.5033, 0.9546], ["O", 0.5325, 0.1791, 0.9667], ["O", 0.7519, 0.3187, 0.796], ["Si", 0.1439, 0.1144, 0.4702], ["O", 0.4181, 0.3642, 0.4166], ["Si", 0.2911, 0.9476, 0.7359], ["O", 0.9062, 0.149, 0.8454], ["O", 0.5945, 0.1883, 0.488], ["O", 0.4253, 0.9425, 0.4935], ["Si", 0.8022, 0.0021, 0.7377], ["O", 0.3363, 0.35, 0.5186], ["O", 0.6576, 0.9604, 0.7303], ["O", 0.5207, 0.3803, 0.6342], ["O", 0.7229, 0.0474, 0.9578], ["O", 0.3845, 0.846, 0.9844], ["O", 0.6674, 0.5359, 0.7816], ["O", 0.9991, 0.8366, 0.8732], ["O", 0.8798, 0.8793, 0.4243], ["O", 0.132, 0.4594, 0.518], ["O", 0.3197, 0.2679, 0.5901], ["O", 0.872, 0.4254, 0.9885], ["La", 0.1203, 0.6399, 0.9112], ["Si", 0.4121, 0.479, 0.9601], ["Si", 0.4673, 0.3151, 0.6717], ["Si", 0.9381, 0.4161, 0.6982], ["O", 0.387, 0.7104, 0.5888], ["Si", 0.2515, 0.2247, 0.863], ["O", 0.6986, 0.5903, 0.9673], ["O", 0.826, 0.8762, 0.6249], ["O", 0.8458, 0.3473, 0.7264], ["Si", 0.2811, 0.9989, 0.8202], ["La", 0.7155, 0.7083, 0.7514], ["O", 0.7023, 0.605, 0.5199], ["O", 0.0809, 0.1565, 0.6986], ["Si", 0.9955, 0.3803, 0.6171], ["Si", 0.1226, 0.9016, 0.8825], ["O", 0.6151, 0.0054, 0.5342], ["O", 0.4307, 0.9666, 0.7317], ["Si", 0.4582, 0.5725, 0.6982], ["O", 0.9436, 0.4539, 0.4557], ["O", 0.6429, 0.979, 0.4618], ["O", 0.0685, 0.4071, 0.7161], ["Si", 0.2842, 0.6945, 0.5574], ["O", 0.9236, 0.3588, 0.6562], ["O", 0.0376, 0.9547, 0.6557], ["O", 0.1806, 0.6238, 0.7751], ["O", 0.1974, 0.1134, 0.6345], ["La", 0.9696, 0.3613, 0.5117], ["Si", 0.4073, 0.3078, 0.5562], ["O", 0.4333, 0.6234, 0.655], ["La", 0.6963, 0.1222, 0.8355], ["O", 0.3353, 0.604, 0.7207], ["Si", 0.4931, 0.6906, 0.6191], ["La", 0.1769, 0.2691, 0.737], ["O", 0.7313, 0.282, 0.9531], ["O", 0.571, 0.6386, 0.7137]]}, "definitions": "The barrier for holes is the channel's valence edge less the insulator's, and that for electrons is the insulator's conduction edge less the channel's. By our own rule, the glass's valence edge passes over one filled level for every 20 anions, which in oxides usually puts it 0.2 to 0.7 eV under the highest, and with nitrogen can put it further. Its conduction edge passes over up to as many empty levels that are spread over fewer than ten atoms.", "run_times": ["r²SCAN and HSE06 on the channel's crystal in our DFT code (8 atoms): 44 s on 16 vCPUs (Intel Xeon).", "melt, quench and vibrations of the glass with PET-MAD, 6 runs (116 atoms): 2,178 to 2,872 s each on 4 vCPUs (AMD EPYC).", "r²SCAN relaxation of the glass in our DFT code, 6 runs (116 atoms): 149 to 492 s each on 16 vCPUs (AMD EPYC).", "levels of the glass in our DFT code, once with HSE06 and twice with dielectric-dependent PBE0, 6 runs (116 atoms): 288 to 485 s each on 16 vCPUs (AMD EPYC, Intel Xeon).", "melt and quench of the insulator on the channel with PET-MAD, 10 runs (249 atoms): 640 to 3,905 s each on 16 vCPUs (AMD EPYC, Intel Xeon).", "r²SCAN relaxation of the stack in our DFT code, 10 runs (249 atoms): 284 to 682 s each on 16 vCPUs (AMD EPYC, Intel Xeon)."]}